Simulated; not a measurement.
{"formula": "Sr2BiPdO6", "space_group": "P2_1/c", "property": "magnetic ground state among collinear orders", "method": {"name": "r²SCAN", "program": "dft", "known_error": "On oxides and halides that come out as metals without a U in our tests, it told rightly whether a magnet has a net moment or is an antiferromagnet in 25 of 44, and gave moments to 32 of 38 that have no magnetic order. Its competing phases and elements may have used one too. Put on one zero, their energies agreed within 0.13 meV per atom in nine of ten, but about one magnetic run in fifty ended in another state."}, "notes": ["The values leave out spin–orbit coupling."], "structure": {"cell": {"a": 5.768, "b": 5.815, "c": 9.973, "beta": 124.94}, "sites": [["Sr", "4e", 0.2601, 0.0396, 0.7514], ["Bi", "2a", 0, 0, 0], ["Pd", "2d", 0.5, 0, 0.5], ["O", "4e", 0.1806, 0.0196, 0.2569], ["O", "4e", 0.257, 0.7049, 0.0401], ["O", "4e", 0.3376, 0.2168, 0.0401]], "relaxed_in": "r²SCAN", "starting_structure": "a calculated one from the Alexandria database"}, "values": {"magnetic_order": "none", "kind_of_order_is_decided_in_this_method": true, "net_moment_μB_per_formula_unit": 0.0}, "ground_state": {"method": "r²SCAN", "program": "dft", "energy_above_hull_meV_per_atom": 27}, "notes_on_the_results": {"notes": ["No lower state came from starting with parallel or opposed spins. The first, coarse run had moments, which died in the relaxation."]}}